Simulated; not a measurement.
{"formula": "V2O5", "space_group": "C2/m", "property": "point defect", "of": {"defect": "Si on V's site"}, "method": {"name": "r²SCAN+rVV10 supercell at one k-point, searched from several starting structures in PBEsol, relaxed in VASP, given its energies by single points in our DFT code, corrected for its size, and set against HSE06's band edges", "program": "VASP 6.6.1 for the supercells' structures, with our DFT code for their energies, our DFT code for the band edges and the permittivity, and pydefect 0.10.1 for the correction", "known_error": "Twenty-four acceptors' levels were 0.26 eV from measured ones on average, and mostly too deep; formation energies were 0.5 eV off for Schottky and Frenkel pairs, nearly all in halides, and a like calculation of neutral oxygen vacancies was 0.8 eV off. All those tests but the oxygen vacancies' had VASP's energies for the supercells, and not our DFT code's. The cells weren't relaxed again in our DFT code, which would usually change the energies only slightly. A capture's relaxation and emission peak are more sensitive to that."}, "notes": ["Charges from +3 to −1 were calculated, in a supercell of 70 atoms whose images lie 10.4 Å apart. There, at one mean-value k-point, away from Γ, VASP relaxed 17 defect structures with PBEsol, and then, with r²SCAN+rVV10, the best at each charge that the defect held. A relaxation stops, often at its first step in the second functional, once it is predicted to gain under 4 meV more in the first or 8 meV in the second, and that gain is counted. One that runs out of steps may have up to 50 meV left. The size correction (after Kumagai and Oba) uses a static permittivity of 5 to 25 by axis.", "This Si has no valence electron left to give once the defect's charge is −1, so at +1 the further holes are on the host's atoms, some of which may have formed a new bond. Only the nearest neighbours are listed, so longer bonds may be left out. In such a compound of V, HSE06's gap may be too wide as well as too narrow, and the levels' depths err with it. The edges' error also passes into the formation energies of charged states, and of those with a shallow or localised carrier.", "The remaining notes are on the crystal's structure and ground state.", "The gap in r²SCAN+rVV10 is typically 20 to 30% too narrow, by our tests."], "caution": "Some of these results are doubtful; see the notes after them.", "values": {"host_band_gap_eV": 3.14, "stable_charges": [2, 1, 0, -1], "transition_levels": [{"charges": "+2/+1", "above_valence_band_eV": 1.19, "below_conduction_band_eV": 1.95}, {"charges": "+1/0", "above_valence_band_eV": null, "below_conduction_band_eV": null}, {"charges": "0/-1", "above_valence_band_eV": 1.82, "below_conduction_band_eV": 1.31}], "formation_energy_with_fermi_level_at_valence_band_top_eV": {"+2": 0.08, "+1": null, "0": 2.84, "-1": 4.66}, "formation_energy_with_fermi_level_in_mid_gap_eV": null, "growth_for_these_energies": {"chemical_potentials_from_elements_at_0_K_eV": {"Si": -7.02, "V": -6.04}, "in_equilibrium_with": ["solid V₃O₇ from the Materials Project", "solid SiO₂ from the Materials Project"]}, "unpaired_electrons": {"+2": 1, "+1": null, "0": 1, "-1": 0}, "capture_of_a_carrier": {"charge_before": -1, "captures": "hole", "zero_phonon_line_eV": 1.82, "relaxation_energy_eV": null, "mean_phonon_energy_meV": null, "huang_rhys_factor": null, "classical_barrier_to_nonradiative_capture_eV": null, "emission_peak_if_radiative_eV": null, "emission_width_at_300_K_eV": null}}, "structure": {"cell": {"a": 11.509, "b": 3.539, "c": 4.241, "beta": 90.38}, "sites": [["V", "4i", 0.1483, 0, 0.1091], ["O", "2a", 0, 0, 0], ["O", "4i", 0.1467, 0, 0.4811], ["O", "4i", 0.3186, 0, 0.9988]], "relaxed_in": "r²SCAN+rVV10", "starting_structure": "a calculated one from the Materials Project"}, "ground_state": {"method": "r²SCAN+rVV10", "program": "our DFT code", "energy_above_hull_meV_per_atom": 15, "magnetic_order": "none"}, "notes_on_the_results": {"notes": ["Aligned by the mean electrostatic potential, HSE06's valence-band top lies 0.67 eV below r²SCAN+rVV10's, and its conduction-band bottom 0.59 eV above r²SCAN+rVV10's, whose gap is 1.87 eV with the supercell's settings. Unless it is said below, a deep level stays put while those edges move, so its depth changes by that edge's shift.", "The formation energies and levels are from single points in our DFT code with r²SCAN+rVV10, at the same k-point, on the structures that VASP relaxed: the perfect cell's and the defect's at charges of +3, +2, +1, 0 and −1. The elements' energies are our DFT code's too, as the chemical potentials are. The structures, the spins, the orbitals that decide which states count and the relaxation that follows a capture are VASP's. So are r²SCAN's own gap and band edges above, and the energy by which the perfect crystal traps a carrier, which therefore compares only roughly with the energies here.", "At a charge of −1, it has 5 O at 1.59 to 1.81 Å, where V had 4 O at 1.58 to 1.87 Å, and lies 0.3 Å off the site. At a charge of 0, with one unpaired electron and 78% of the atoms' spin on one O, it has 5 O at 1.67 to 1.76 Å, where V had 4 O at 1.58 to 1.87 Å. At a charge of +1, it has 6 O at 1.73 to 1.79 Å, where V had 4 O at 1.58 to 1.87 Å, and lies 0.7 Å off the site, and one O atom has moved 1.1 Å off its site. At a charge of +2, with one unpaired electron and 86% of the atoms' spin on two O, it has 6 O at 1.70 to 1.94 Å, where V had 4 O at 1.58 to 1.87 Å, and lies 0.9 Å off the site, and one O atom has moved 1.1 Å off its site.", "By these energies the crystal can't form from O₂ at 1000 K and 1 bar (−1.10 eV for O), so the growth that needs the least of that gas is taken, whether or not it is the best.", "At a charge of −1 the defect can capture a hole from the valence-band top, which frees 1.82 eV. The energy that the atoms then give to phonons is uncertain, since before they move the captured carrier may lie partly in a band, so it isn't given, and nor is what follows from it. Any error in HSE06's gap passes into these energies. The hole is taken from its band's edge, though by this method it first traps itself in this crystal, by 0.32 eV, which would lower the zero-phonon line by as much.", "With two or more holes, this defect may have a lower structure than the search found, since two O atoms can then bond, and not every pair was tried. So the values that this is likeliest to change aren't given, and the others are for the structures that were found.", "The remaining notes are on the crystal's structure and ground state.", "The crystal's relaxation began in space group P-1 with 14 atoms in the primitive cell, and ended within 0.03 Å of the higher symmetry of space group C2/m.", "The crystal lies 15 meV per atom above another structure of this formula, one from our own calculations in space group P4/n."]}, "run_times": {"this_property": ["Our DFT code, r²SCAN single point, 2 runs (7 atoms): 4 s (120 k-points) and 8 s (480 k-points) on 4 vCPUs (AMD EPYC).", "Our DFT code, r²SCAN single point with band energies, 3 runs (7 atoms): from 4 s (192 k-points, bands at 4 k-points) to 7 s (120 k-points, bands at 165 k-points) on 4 vCPUs, summing to 16 s.", "Our DFT code, HSE06 single point with band energies (7 atoms, 120 k-points, bands at 3 k-points): 30 s on 16 vCPUs (AMD EPYC).", "Our DFT code, r²SCAN DFPT Γ-point phonons, permittivity and Born charges with their ground state (7 atoms, 200 k-points, further k-points of its own for the field's response): 40 s on 4 vCPUs (Intel Xeon 6975P-C).", "pydefect, finite-size charge corrections, 19 runs: 2 to 3 s each on 4 vCPUs, summing to 40 s.", "Our DFT code, r²SCAN+rVV10 single point, 6 runs (70 atoms, 1 k-point): from 12 s (charged cell) to 85 s (spin-polarised, charged cell) on 4 vCPUs (Intel Xeon), summing to 3.7 min.", "Our DFT code, r²SCAN+rVV10 single point with band energies (7 atoms, 192 k-points, bands at 4 k-points): 4 s on 4 vCPUs (Intel Xeon).", "Its runs, timed or not, include those on the perfect crystal, and any on an element, but not those behind its hull of competing phases."]}}